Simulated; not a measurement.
{"formula": "La2CuAu3Al4", "space_group": "P-4m2", "property": "electric field gradients and quadrupole couplings", "method": {"name": "r²SCAN", "program": "dft", "known_error": "These runs use's own PAW data, which differ from the ground state's."}, "notes": ["The gradients are for atoms at rest. Vzz is the tensor's principal value of largest size. A coupling is the size of eQVzz/h, for the isotope's tabulated quadrupole moment Q (Stone, IAEA, INDC(NDS)-0833, 2021). A site's number counts its element's sites in the structure's order.", "Spin–orbit coupling is left out, which can move the gradients at and beside Au. In our tests it moved some heavy elements' by next to nothing, and Bi's in Bi₂Se₃ by over half.", "At La, Cu, Al1, Al2 and Al3, a coarser mesh of k-points may change the gradient by up to a quarter, or by 0.04 × 10²¹ V/m² where it is small."], "values": {"sites": {"La": {"Vzz_1e21_V_per_m2": 6.59, "asymmetry": 0.08, "isotope": "139La", "quadrupole_coupling_size_MHz": 32.8, "highest_NQR_line_MHz": 7.03}, "Cu": {"Vzz_1e21_V_per_m2": -1.16, "asymmetry": 0.0, "isotope": "63Cu", "quadrupole_coupling_size_MHz": 6.17, "highest_NQR_line_MHz": 3.08}, "Au1": {"Vzz_1e21_V_per_m2": -8.16, "asymmetry": 0.0, "Vzz_axis": "along c", "isotope": "197Au", "quadrupole_coupling_size_MHz": 108, "highest_NQR_line_MHz": 54.0}, "Au2": {"Vzz_1e21_V_per_m2": 6.16, "asymmetry": 0.22, "Vzz_axis": "along c (towards a neighbouring Al)", "isotope": "197Au", "quadrupole_coupling_size_MHz": 81.4, "highest_NQR_line_MHz": 41.0}, "Al1": {"Vzz_1e21_V_per_m2": -0.72, "asymmetry": 0.0, "isotope": "27Al", "quadrupole_coupling_size_MHz": 2.55, "highest_NQR_line_MHz": 0.764}, "Al2": {"Vzz_1e21_V_per_m2": -0.73, "asymmetry": 0.0, "isotope": "27Al", "quadrupole_coupling_size_MHz": 2.59, "highest_NQR_line_MHz": 0.778}, "Al3": {"Vzz_1e21_V_per_m2": -0.51, "asymmetry": 0.31, "isotope": "27Al", "quadrupole_coupling_size_MHz": 1.8, "highest_NQR_line_MHz": 0.529}}}, "structure": {"cell": {"a": 4.408, "c": 10.468}, "sites": [["La", "2g", 0, 0.5, 0.2453], ["Cu", "1a", 0, 0, 0], ["Au", "1b", 0.5, 0.5, 0], ["Au", "2g", 0, 0.5, 0.632], ["Al", "1c", 0.5, 0.5, 0.5], ["Al", "1d", 0, 0, 0.5], ["Al", "2g", 0, 0.5, 0.8768]], "relaxed_in": "r²SCAN", "starting_structure": "a calculated one from the Alexandria database"}, "ground_state": {"method": "r²SCAN", "program": "dft", "energy_above_hull_meV_per_atom": 3, "magnetic_order": "none"}, "notes_on_the_results": {"notes": ["By Löwdin's projections in the DFT code, Au1's d orbitals hold 9.56 electrons, and dxy + dx²−y² − (dxz + dyz)/2 − dz² is +0.01, with z along the axis of Vzz; Au2's d orbitals hold 9.52 electrons, and dxy + dx²−y² − (dxz + dyz)/2 − dz² is −0.01, with z along the axis of Vzz. These counts move charge from anions to cations, so they compare only between sites with like neighbours, and to about 0.03 electron. A positive imbalance makes Vzz more positive, but uneven p orbitals, which aren't counted, often outweigh it.", "The gradient at Au1 and Au2 is less sure than the known error says. Those of linear gold(I) were 11 to 38% too small, and those of square-planar gold(III) up to 1.9 mm/s off, most of all where the measured one is near zero."]}, "run_times": {"this_property": ["r²SCAN single point with electric field gradients (10 atoms, 1,960 k-points): 2.0 min on 4 vCPUs (Intel Xeon).", "r²SCAN single point with electric field gradients on a coarser k-mesh as a check (10 atoms, 968 k-points): 57 s on 4 vCPUs (Intel Xeon).", "r²SCAN single point (10 atoms, 432 k-points): 40 s on 4 vCPUs (AMD EPYC).", "Together these used 15 vCPU-minutes."]}}